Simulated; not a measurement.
{"formula": "NH4BAsO4F", "space_group": "Cc", "property": "refractive index and optical absorption", "method": {"name": "r²SCAN+rVV10 by independent particles, moved to HSE06's gap, without excitons, local fields, phonons or spin–orbit coupling", "program": "dft", "known_error": "In our tests on 54 crystals with direct gaps over 1.2 eV, it missed the refractive index measured below the gap by 3% on average, while Abbe numbers were about a quarter too high, and absorption near the edge was often only half the measured."}, "notes": ["Local fields would lower the index and the absorption most for light polarised perpendicular to its layers. In our tests on four layered semiconductors, that index less the one within the layers was 0.2 to 0.6 too high, so a large birefringence may be half the real one, and a small one many times too small or of the wrong sign.", "The onsets share the error of HSE06's gap. In our tests on 19 crystals other than halides to which it gave over 6 eV, HSE06 missed the measured gap, mostly an edge of absorption, by 0.65 eV on average, and was usually too narrow.", "The remaining notes are on the crystal's structure and ground state.", "The gap in r²SCAN+rVV10 is typically 20 to 30% too narrow, by our tests."], "values": {"refractive_index_at_long_wavelengths": 1.59, "electronic_permittivity": 2.52, "refractive_index_at_589_nm": 1.6, "refractive_index_at_589_nm_by_polarisation": {"along b": 1.59, "at 12° from a": 1.59, "at 12° from c": 1.62}, "birefringence_at_long_wavelengths": 0.025, "birefringence_at_589_nm": 0.026, "abbe_number": 70, "onset_of_direct_absorption_at_1_per_μm_eV": 7.14, "onset_above_band_gap_eV": 0.28, "onset_of_direct_absorption_at_10_per_μm_eV": 7.68, "direct_absorption_at_589_nm_per_μm": 0, "efficiency_of_an_ideal_solar_cell_0.5_μm_thick_by_direct_absorption_percent": 0.0}, "structure": {"cell": {"a": 4.404, "b": 8.079, "c": 12.468, "beta": 90.15}, "sites": [["N", "4a", 0, 0.1487, 0], ["H", "4a", 0.0365, 0.1545, 0.0807], ["H", "4a", 0.1773, 0.0856, -0.0357], ["H", "4a", 0.302, 0.4137, 0.4836], ["H", "4a", 0.487, 0.2334, 0.468], ["B", "4a", 0.1101, 0.16, 0.6948], ["As", "4a", 0.103, 0.4826, 0.7777], ["O", "4a", 0.2764, 0.3104, 0.7271], ["O", "4a", 0.3341, 0.0264, 0.6831], ["O", "4a", 0.3821, 0.3714, 0.2774], ["O", "4a", 0.4837, 0.0305, 0.4025], ["F", "4a", 0.4752, 0.3223, 0.0936]], "relaxed_in": "r²SCAN+rVV10", "starting_structure": "a measured one from the Crystallography Open Database"}, "ground_state": {"method": "r²SCAN+rVV10", "program": "dft", "energy_above_hull_meV_per_atom": 19, "magnetic_order": "none"}, "notes_on_the_results": {"notes": ["Every transition is moved up by 1.37 eV, which makes the least direct gap 6.86 eV, as in HSE06. That is also its band gap.", "The transition across r²SCAN+rVV10's least direct gap, at Γ, is weak: its Kane energy 2|p|²/m is 0.46 eV, as a mean over polarisations. The first transition at that point whose mean Kane energy is 1 eV or more lies 0.34 eV higher.", "Some polarisation reaches 1 per μm at 6.91 eV, and at 7.37 eV all of them do, a spread of 0.46 eV. The first polarisation lies at 29° from a and the last at 21° from c, 82° apart.", "Up to 14 eV, the mean ε₂, smoothed, has peaks of 2.0 at 8.5 eV, 1.8 at 9.0 eV, 2.7 at 10.5 eV and 2.4 at 12.8 eV."]}, "run_times": {"this_property": ["HSE06 single point with band energies (24 atoms, 30 k-points, bands at 5 k-points): 32 s on 16 vCPUs (AMD EPYC).", "r²SCAN+rVV10 single point with independent-particle optics, 2 runs (24 atoms, 80 k-points): 22 s (1 k-point for the optics, 39 empty bands) and 93 s (56 empty bands) on 16 vCPUs (AMD EPYC).", "Together these used 39 vCPU-minutes."]}}